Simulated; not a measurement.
{"material": "amorphous Hf₆₇Si₂₆Zr₇ oxide", "nominal_atomic_percent": {"Hf": 22.33, "O": 66.67, "Si": 8.67, "Zr": 2.33}, "how_its_cells_were_made": "The learned potential PET-MAD-S 1.6 cooled 6 melts of about 100 atoms (starting temperature 4200 to 4400 K) at 92 to 98 K/ps, with its pressure corrected to DFT's, to 45% of their starting temperature, and then to 300 K in a few ps. VASP, in r²SCAN+rVV10 without spin, then relaxed each glass's atoms and volume at 0 K. Springs kept the hot anions from pairing. So fast a quench leaves more disorder than a real glass has, and the composition may really crystallise or unmix.", "cell": "Number 1 of 6. One cell's values scatter about the glass's.", "atoms_in_the_cell": {"Hf": 22, "O": 66, "Si": 9, "Zr": 2}, "structure": {"method": "A learned potential's quench, last relaxed in r²SCAN+rVV10 by our DFT code.", "cubic_cell_side_angstrom": 10.758, "positions_angstrom": {"Hf": [[5.88, 3.84, 7.2], [7.59, 3.71, 3.66], [2.1, 7.82, 2.3], [7.2, 6.72, 6.23], [3.16, 1.85, 7.64], [1.66, 5.05, 7.4], [5.55, 7.77, 2.89], [9.06, 5.43, 9.14], [10.33, 8.75, 5.23], [10.47, 2.07, 10.63], [5.2, 2.14, 9.89], [8.15, 1.07, 5.37], [3.36, 7.29, 9.26], [5.28, 10.02, 7.1], [2.76, 9.87, 4.81], [4.99, 1.74, 4.77], [1.77, 5.13, 4.09], [2.83, 10.56, 10.17], [2.15, 5.0, 0.5], [3.9, 6.75, 5.59], [0.52, 10.4, 1.73], [6.73, 7.2, 10.53]], "O": [[10.5, 6.52, 10.0], [9.59, 7.77, 3.65], [3.8, 0.47, 6.09], [4.35, 2.89, 6.21], [2.84, 6.88, 7.35], [6.96, 2.56, 8.58], [5.05, 0.89, 8.26], [3.86, 4.22, 1.2], [0.37, 8.33, 1.05], [5.82, 5.99, 1.87], [1.54, 0.84, 4.94], [7.55, 1.33, 3.29], [9.05, 3.63, 10.23], [6.73, 9.33, 9.64], [9.47, 1.44, 1.45], [2.27, 3.24, 3.76], [9.03, 2.26, 6.96], [2.29, 5.43, 9.31], [1.73, 3.12, 7.49], [4.1, 8.78, 5.96], [1.92, 0.17, 8.16], [1.19, 1.36, 2.36], [0.92, 3.55, 0.18], [7.34, 5.27, 10.42], [2.43, 9.73, 1.2], [3.14, 1.77, 9.78], [6.53, 2.86, 0.48], [1.11, 9.37, 3.48], [4.83, 0.26, 0.09], [1.43, 9.1, 6.28], [5.44, 5.72, 6.76], [7.17, 0.11, 0.97], [9.33, 10.36, 4.95], [7.15, 8.84, 3.3], [0.8, 0.38, 10.6], [10.21, 9.8, 7.45], [3.59, 0.92, 3.52], [1.34, 5.83, 2.2], [5.14, 6.67, 9.54], [5.86, 7.04, 4.74], [6.2, 0.26, 5.39], [9.18, 2.82, 4.55], [2.9, 4.99, 5.77], [7.67, 0.23, 7.45], [9.48, 9.01, 9.89], [7.86, 4.93, 7.37], [3.82, 8.67, 3.27], [0.32, 5.08, 5.46], [9.2, 1.15, 9.37], [8.15, 7.57, 1.28], [6.74, 2.82, 5.49], [7.96, 7.12, 8.85], [5.51, 3.62, 3.28], [5.59, 8.62, 0.97], [6.65, 8.53, 7.02], [2.86, 7.07, 0.53], [4.54, 3.54, 8.63], [3.86, 5.76, 3.42], [3.86, 9.24, 8.94], [1.2, 8.62, 9.15], [2.07, 7.18, 4.44], [8.07, 5.25, 4.84], [9.06, 7.7, 6.45], [9.19, 9.93, 2.25], [8.3, 4.19, 1.92], [10.42, 4.8, 7.85]], "Si": [[4.76, 4.82, 2.41], [8.25, 0.56, 2.04], [6.07, 9.98, 0.21], [7.74, 3.91, 0.45], [10.72, 8.09, 10.26], [2.07, 1.66, 3.66], [1.02, 9.65, 7.78], [8.54, 8.39, 2.59], [8.22, 1.59, 8.22]], "Zr": [[8.42, 9.07, 8.18], [9.42, 4.17, 6.09]]}}, "density": {"method": "The volume that VASP's r²SCAN+rVV10 gave after the learned potential's quench.", "known_error": "It was 4% from the measured density (root mean square) in 45 oxide glasses and dense films.", "g_per_cm3": 7.22}, "thermal_conductivity": {"method": "Calculated by the harmonic theory of Allen and Feldman, in r²SCAN+rVV10 without spin, by our plane-wave PAW DFT code. That relaxed the cell's atoms again at its volume, to 0.003 eV/Å, and found its force constants by perturbation theory, at 500 eV and Γ. They were interpolated to 4×4×4 wavevectors, with the long-ranged forces of the Born charges. A mode's diffusivity sums its couplings to the others by the heat flux, and we gave that sum's delta function a Gaussian's standard deviation of 1.2 meV, which is four spacings of the lower half of the modes. The modes have Bose–Einstein statistics, and the structure is frozen at every temperature. Anharmonicity, the long free paths of sound waves, any electrons' heat and a film's interfaces are left out.", "known_error": "It usually reads low, and it failed its check on films. For about 55 bulk oxide glasses at room temperature, it gave a median 0.8 of the measured value, and 0.65 to 1.1 for eight in ten. About a quarter of those were measured as diffusivities, which we multiplied by our own heat capacities. For 19 oxide and nitride films the median was 0.8 too, but that range was 0.5 to 1.6, and it predicted the changes between one laboratory's films no better than assuming none. In–Zn and In–Ga–Zn oxides read 0.45 to 0.75, and no oxide of Hf or Zr could be checked. Other temperatures are nearly unchecked, and the cold values can be much lower still, as Si₃N₄'s was at 100 K.", "at_300_k_w_per_m_k": 0.672, "along_x_y_and_z_at_300_k_w_per_m_k": [0.636, 0.69, 0.689], "by_temperature_w_per_m_k": {"100 K": 0.326, "150 K": 0.449, "200 K": 0.546, "250 K": 0.618, "300 K": 0.672, "400 K": 0.742, "500 K": 0.783, "600 K": 0.808}}, "dielectric_response": {"method": "Perturbation theory in r²SCAN+rVV10 by our DFT code, on a shifted 2×2×2 mesh, with the ions' part from the harmonic modes at Γ. One soft mode can dominate that part in a cell.", "known_error": "These weren't themselves checked against measurements. In 356 oxide cells both constants were a median 2% above those of a method in VASP, whose static constant erred by about 25% against measured oxides. That one was 1.6 to 1.8 times too high for five of nine films with much La or Zr, and only 0.4 to 0.6 of the four highest measured constants, those of Nb₂O₅, SrTa₂O₆, LaLuO₃ and a bismuth borate.", "electronic_dielectric_constant": 3.73, "static_dielectric_constant": 20.1, "mean_born_charges_e": {"Hf": 4.81, "O": -2.23, "Si": 3.54, "Zr": 4.84}}, "run_times": ["r²SCAN+rVV10 relaxation, perturbation theory with a field and Allen–Feldman sums in our DFT code (99 atoms): 671 s on 16 vCPUs (AMD EPYC)."]}